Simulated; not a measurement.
{"formula": "CdCr2O4", "space_group": "Fd-3m", "property": "the electronic and static permittivities, Born charges and optical vibrations at Γ", "method": {"name": "the dielectric response, starting from the crystal as relaxed in RPBE", "program": "our DFT code", "run_in": "RPBE", "as_run": ["Our DFT code calculated the response to a field and the vibrations at Γ by perturbation theory in RPBE, for the relaxed crystal, in its magnetic order and averaged over that order's domains."], "by_quantity": ["birefringence: RPBE, of the electrons alone, at long wavelengths; in size", "refractive index: RPBE, of the electrons alone, at long wavelengths"], "in_general": "Perturbation theory gives the electronic permittivity and, except in most magnets, the Born charges. Where it can't take the ground state's functional, another stands in. Harmonic vibrations give the ions' part. Against measurements, r²SCAN's electronic permittivity was typically 5% off (HSE06's 2%), at worst 31% high or 66% low, and the top frequency 3%. Across 120 crystals, r²SCAN's static permittivity was typically 4% off below 20, and 21% above. Our DFT code gives the electrons' response and force constants. A repeat uses VASP. Our own scripts take slopes where runs give only forces or Berry phases, impose symmetry and sum rules, find the modes, and apply Gonze and Lee's formulas."}, "notes": ["Our DFT code calculated the response to a field and the vibrations at Γ by perturbation theory in RPBE, for the relaxed crystal, in its magnetic order and averaged over that order's domains."], "structure": {"origin_choice": 2, "cell": {"a": 8.761}, "sites": [["Cd", "8a", 0.125, 0.125, 0.125], ["Cr", "16d", 0.5, 0.5, 0.5], ["O", "32e", 0.2689, 0.2689, 0.2689]], "relaxed_in": "RPBE", "starting_structure": "a measured one from the Crystallography Open Database"}, "values": {"electronic_permittivity": 6.0, "static_permittivity": 12.4, "refractive_index": 2.449, "birefringence": 0, "lowest_optical_vibration_at_Γ_in_cm⁻¹": 122, "highest_vibration_at_Γ_without_the_longitudinal_shift_in_cm⁻¹": 626, "highest_vibration_at_Γ_with_the_longitudinal_shift_in_cm⁻¹": 626}, "notes_on_the_results": {"notes": ["Electronic permittivity ε∞, with the ions held: 6.00. Well below the gap and above the vibrations, the mean gives a refractive index of 2.449.", "Born charges in e, as means over directions: Cd +2.44, Cr +3.05 (principal values +2.21, +2.21 and +4.72), O −2.13.", "Static permittivity, with the ions free and the cell held: 12.4. Of the 6.44 that the ions add to the mean, 4.03 comes from the vibration at 407 cm⁻¹ (kinetic energy 67% O and 32% Cr), 0.99 from that at 319 cm⁻¹ (82% Cr) and 0.90 from that at 134 cm⁻¹ (51% Cd, 33% Cr and 16% O). The polar vibrations' mean frequency, weighted by what each adds and taken over inverse squares, is 274 cm⁻¹.", "Optical vibrations at Γ, without the longitudinal shift, in cm⁻¹: 122 (×3), 134* (×3), 192 (×3), 261 (×2), 319* (×3), 360 (×3), 366 (×3), 396 (×2), 403, 407* (×3), 411 (×2), 441 (×3), 536 (×3), 539* (×3), 598, 626. Those marked * are infrared-active. The lowest one's kinetic energy is 97% Cd, and the highest one's 100% O. With the field that a long polar wave brings, the polar vibrations reach 602 cm⁻¹ at most, so the highest frequency is still the 626 of one that isn't polar."]}, "run_times": {"this_calculation": ["Our DFT code, RPBE DFPT Γ-point phonons, permittivity and Born charges with their ground state (28 atoms, 75 k-points, 144-point k-mesh for the field's response in a reduced basis, spin-polarised): 31 min on 16 vCPUs (AMD EPYC)."]}}